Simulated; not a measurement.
{"series": "Knocking atoms off a rearranged form of fluorinated wurtzite ZnO(10-10), with F, along the normal", "what_changes": "the kicked atoms", "about": "These values are gathered from the members' own records, and the series may have further members that aren't given here. A pair of members is compared in the methods that have both. The methods disagree on it if two put it in opposite orders, each by more than any stated margin, and it's otherwise too close to tell if one is within that margin. Signs are counted likewise. A percentage is null where the mean size is within the margin. Agreement between methods doesn't show that they're right.", "quantities": [{"quantity": "the least kick that takes it off, in eV", "methods_and_checks": ["Molecular dynamics in r²SCAN in VASP, on few k-points, with each threshold found to within 3%. Where surfaces are compared, each has one site, chosen for its few bonds to the host, and beside a foreign atom if any is. It needn't be the easiest site. A group's atoms all get the same velocity, and the threshold for a recoil of just one of them could be quite different. A sample was searched again in other functionals. Three thresholds in r²SCAN were checked against electron-beam damage. A threshold's largest part is the energy to free an atom, which was checked by 24 elements' cohesive energies, without zero-point or spin–orbit terms. In r²SCAN those are a mean of 0.36 eV (6%) off, and the differences between elements 0.51 eV (25%), of which 94% have the right sign. The three thresholds meet the marks that were set beforehand, and those differences miss theirs, of 20%. Neither check has a surface of this sort, so it's unchecked."], "members": [{"member": "F from atom 141, with 3 bonds to Zn", "r²SCAN": 7.05}, {"member": "F from atom 142, with 2 bonds to Zn", "r²SCAN": 5.73}, {"member": "O from atom 132, with 4 bonds to Zn", "r²SCAN": 7.71}, {"member": "O from atom 134, with 3 bonds to Zn", "r²SCAN": 7.09}, {"member": "Zn from atom 120, with 5 bonds to F and O", "note": "ZnF₂ leaves. Its own record lists doubts.", "r²SCAN": 4.78}, {"member": "ZnF from atom 120, with 5 bonds to F, O and Zn", "note": "ZnF₂ leaves. Its own record lists doubts.", "r²SCAN": 6.03}]}, {"quantity": "the frozen removal energy, in eV", "methods_and_checks": ["In VASP, on few k-points. The energy to take the kicked atoms far away with every atom frozen, theirs and the slab's, as single points on the r²SCAN structure. The slab and the free atoms are each neutral, and each the lowest that a few starting spins led to. The other methods start from r²SCAN's electronic states, and only rVV10 has long-range dispersion. Nothing relaxes, so it's more than a desorption energy. It can't be measured."], "members": [{"member": "F from atom 141, with 3 bonds to Zn", "r²SCAN": 6.25, "r²SCAN+rVV10": 6.33, "PBEsol": 6.2, "RPBE": 5.52, "HSE06": 6.08}, {"member": "F from atom 142, with 2 bonds to Zn", "r²SCAN": 5.56, "r²SCAN+rVV10": 5.59, "PBEsol": 5.54, "RPBE": 4.99, "HSE06": 5.47}, {"member": "O from atom 132, with 4 bonds to Zn", "r²SCAN": 7.02, "r²SCAN+rVV10": 7.11, "PBEsol": 7.16, "RPBE": 6.11, "HSE06": 6.73}, {"member": "O from atom 134, with 3 bonds to Zn", "r²SCAN": 6.69, "r²SCAN+rVV10": 6.77, "PBEsol": 6.89, "RPBE": 5.89, "HSE06": 6.41}, {"member": "Zn from atom 120, with 5 bonds to F and O", "note": "Its own record lists doubts.", "r²SCAN": 8.92, "r²SCAN+rVV10": 9.13, "PBEsol": 8.31, "RPBE": 6.78, "HSE06": 9.44}, {"member": "ZnF from atom 120, with 5 bonds to F, O and Zn", "note": "Its own record lists doubts.", "r²SCAN": 7.9, "r²SCAN+rVV10": 8.17, "PBEsol": 7.58, "RPBE": 5.94, "HSE06": 7.72}], "agreement": {"margin": 0.1, "all methods": {"on_each_member's_sign": {"agree": 6, "disagree": 0}, "on_each_pair's_order": {"agree": 13, "disagree": 1, "too_close_to_tell": 1}}, "r²SCAN+rVV10 against r²SCAN": {"on_each_member's_sign": {"agree": 6, "disagree": 0}, "on_each_pair's_order": {"agree": 15, "disagree": 0}, "mean_difference": 0.127, "mean_absolute_difference_as_percent_of_the_mean_size": 1.8, "mean_absolute_difference_in_changes_between_members_as_percent_of_their_mean_size": 7.2}, "PBEsol against r²SCAN": {"on_each_member's_sign": {"agree": 6, "disagree": 0}, "on_each_pair's_order": {"agree": 15, "disagree": 0}, "mean_difference": -0.11, "mean_absolute_difference_as_percent_of_the_mean_size": 3.2, "mean_absolute_difference_in_changes_between_members_as_percent_of_their_mean_size": 24.7}, "RPBE against r²SCAN": {"on_each_member's_sign": {"agree": 6, "disagree": 0}, "on_each_pair's_order": {"agree": 13, "disagree": 1, "too_close_to_tell": 1}, "mean_difference": -1.18, "mean_absolute_difference_as_percent_of_the_mean_size": 16.8, "mean_absolute_difference_in_changes_between_members_as_percent_of_their_mean_size": 52.8}, "HSE06 against r²SCAN": {"on_each_member's_sign": {"agree": 6, "disagree": 0}, "on_each_pair's_order": {"agree": 15, "disagree": 0}, "mean_difference": -0.0817, "mean_absolute_difference_as_percent_of_the_mean_size": 3.6, "mean_absolute_difference_in_changes_between_members_as_percent_of_their_mean_size": 21.0}}}]}